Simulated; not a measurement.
{"step": "IrCl(CO)2* → IrCl(CO)* + CO*", "face": "Ir(111)", "about": "Part of a network of reactions for the thermal atomic layer deposition of Ir on itself. The slab was cut from the crystal at rev-vdW-DF2's lattice (a = 3.859 Å), and is 11.1 Å thick, with its lowest 67% of atoms held. In rev-vdW-DF2's tests of this slab with Cl, CO and an adatom, a finer k-mesh than the energies' moved an energy of adsorption by up to 0.02 eV (1.0%), a wider cell (where the site was the same) by 0.05 eV (2.3%), and more held layers by 0.06 eV (2.9%), where the percentages are of those energies' mean size.", "method": "Plane-wave PAW DFT in our DFT code. rev-vdW-DF2 made the structures and vibrations, from starts that learned potentials proposed, and r²SCAN+rVV10, optB88-vdW and RPBE are single points on those structures. optB88-vdW is close kin to rev-vdW-DF2, so their agreement shows little, and RPBE has no dispersion, so it binds large fragments too weakly. A star marks what is adsorbed. Each fragment is alone in its cell on a clean face, where a film that grows is crowded and rough. Energies are electronic, with no zero-point energy unless they say so. The slab is Ir96, with its lowest 64 atoms held, in a cell of 1.03 nm² by 27.5 Å, with a dipole correction. Its k-mesh is 2×2 shifted for structures and 3×3 shifted for energies, which are extrapolated from a Gaussian smearing of 0.2 eV. Each energy had a search for lower electronic states. rev-vdW-DF2's also tested for a magnet, and the other methods have spin only where it found one. Wavenumbers are with the slab held still, so by the reduced mass the stretch of a bond to one of its atoms is too low, by up to about half where that atom is much the lighter. Reactants and products are each at their lowest found, and apart, from runs that aren't among those timed here. Atoms count as bonded within 1.22 times the sum of their covalent radii plus 0.1 Å, and hollows of different stacking aren't told apart.", "search": "The learned potential PET-MAD began 18 scans and 40 guesses with the bonds half made, and refined the lowest, which it also tried at 24 other places. Another learned potential climbed from 32 copies of the lowest tops. DFT tried 2 of the lowest paths, and a lower one may exist. Moves between sites and conformers are taken to be faster than the step. One calculator jumped between all these structures, which is the likely cause of any warning on its trajectory's energy.", "known_errors": ["Against 15 barriers of small molecules on Ru, Rh, Ir and NiAl, derived from measurements (three are those of functionals that match molecular beams, one of them RPBE), the mean absolute error was 0.41 eV (46% of the mean size) in rev-vdW-DF2, 0.50 (55%) in r²SCAN+rVV10, 0.35 (39%) in optB88-vdW and 0.16 (18%) in RPBE. On average rev-vdW-DF2 put the 7 from the gas 0.56 eV (77%) too low, the 5 splittings on the surface 0.29 eV (31%) too low and the 3 recombinations 0.28 eV (22%) too high. In rev-vdW-DF2, 29 differences between them of over 0.2 eV (0.87 on average) were 58% off, and 86% had the right sign. So rev-vdW-DF2 missed our pass mark (0.2 eV and 25%, with differences under 50% off and 85% right in sign). RPBE met it. Trends between faces are barely tested. No measured case had a halogen, a precursor or a large ligand, or was on Mo or a silicide.", "In all 26 whole reactions that were checked against tabulated enthalpies (of metal halides, carbonyls and RuO₄), all four methods put the way from the gaseous precursor to the film too far uphill, by a mean 1.6 to 1.9 eV a molecule (47% to 57% of the mean size). Their spread doesn't show this error, and how it's shared among the steps is unknown.", "A random 162 steps were searched again on PET-MAD alone, about three times as hard and from another seed. In rev-vdW-DF2 its top was over 0.1 eV lower (about 14% of a typical barrier) in 24, and that much higher in 11. Only 10 of the lower ones were converged saddles that lead to the products, and those were at most 0.5 eV lower.", "As a test of the program alone, VASP made r²SCAN+rVV10 single points on the same structures for 1099 steps of smaller fragments without spin. Its barriers differed from our DFT code's by a mean 0.004 eV (0.6% of their mean size), and by at most 0.03."], "outcome": "The top is a saddle that was converged on DFT's forces, with a negative curvature along its mode. DFT relaxations from its two sides gave the structures before and after it. Those could stop at 0.05 eV/Å, so either may be a shelf and no true minimum.", "top_above_the_reactants_eV": {"rev-vdW-DF2": 0.41, "r²SCAN+rVV10": 0.4, "optB88-vdW": 0.41, "RPBE": 0.41, "range": "0.01 eV, 2% of their mean size (0.01 eV without RPBE)"}, "reaction_energy_eV": {"rev-vdW-DF2": -0.39, "r²SCAN+rVV10": -0.48, "optB88-vdW": -0.37, "RPBE": -0.35, "range": "0.13 eV, 33% of their mean size (0.11 eV without RPBE)", "signs": "agree"}, "rates": {"about": "By transition-state theory, at kT/h over the highest in free energy of the top and the two sides, with no tunnelling, diffusion or count of equivalent paths. Where two fragments meet, a constant is per site, and is to be multiplied by both coverages. The adsorbate's atoms vibrate harmonically on a rigid slab, with imaginary modes and those under 50 cm⁻¹ raised to that, which understates the entropy of what is loosely bound.", "°C": [200, 300, 400], "forward": {"rev-vdW-DF2_zero_point_change_to_the_top_eV": -0.02, "rev-vdW-DF2_prefactor_over_the_top_at_300_°C_per_s": "1.0e+13", "log10_rate_constant_per_s": {"rev-vdW-DF2": [8.8, 9.6, 10.1], "r²SCAN+rVV10": [9.0, 9.7, 10.3], "optB88-vdW": [8.9, 9.6, 10.2], "RPBE": [8.9, 9.6, 10.2], "range": [0.2, 0.1, 0.2], "range_without_RPBE": [0.2, 0.1, 0.2]}}, "backward": {"rev-vdW-DF2_zero_point_change_to_the_top_eV": -0.02, "rev-vdW-DF2_prefactor_over_the_top_at_300_°C_per_s": "8.8e+12", "log10_rate_constant_per_s": {"rev-vdW-DF2": [4.6, 6.1, 7.1], "r²SCAN+rVV10": [3.8, 5.4, 6.6], "optB88-vdW": [4.9, 6.3, 7.3], "RPBE": [5.1, 6.5, 7.5], "range": [1.3, 1.1, 0.9], "range_without_RPBE": [1.1, 0.9, 0.7]}}}, "in_rev-vdW-DF2": {"apart": {"IrCl(CO)2*": "Ir to 3 Ir; C to 1 Ir; Cl to 1 Ir", "IrCl(CO)*": "Ir to 3 Ir; C to 1 Ir; Cl to 1 Ir", "CO*": "C to 1 Ir"}, "along_the_path": {"before": {"eV_against_the_top_on_the_structures_mesh": -0.37, "parting_Ir1–C4_Å": 2.07, "bonded": "Ir to 3 Ir; C to 1 Ir; Cl to 1 Ir"}, "top": {"eV_against_the_top_on_the_structures_mesh": 0.0, "parting_Ir1–C4_Å": 3.17, "bonded": "Ir to 3 Ir; C to 1 Ir; Cl to 1 Ir"}, "after": {"eV_against_the_top_on_the_structures_mesh": -0.14, "parting_Ir1–C4_Å": 3.52, "bonded": "Ir to 3 Ir; C to 2 Ir; Cl to 1 Ir"}}, "at_the_top": {"bonds_to_the_slab_Å": {"Ir1–Ir(s)": [2.49, 2.61, 2.75], "C4–Ir(s)": [1.89], "Cl6–Ir(s)": [2.44]}, "own_bonds_Å": {"Ir1–C2": 1.85, "C2–O3": 1.16, "C4–O5": 1.17, "Ir1–Cl6": 2.35}, "bader_charge_e": -0.28, "bader_charges_e": {"Ir1": 0.37, "C2": 0.94, "O3": -1.08, "C4": 0.9, "O5": -1.08, "Cl6": -0.32}, "work_function_eV": {"clean": 5.75, "with_it": 5.83}, "d_band_centre_of_the_bonded_atoms_when_clean_eV": -2.13, "largest_move_of_a_slab_atom_Å": 0.32, "wavenumbers_cm-1": "123i 39 46 61 64 81 104 145 198 241 272 371 417 461 469 502 1923 1984", "structure_Å": "Ir1 0.00 0.00 2.10; C2 -0.04 1.27 3.45; O3 -0.12 2.12 4.23; C4 -2.92 1.20 1.87; O5 -3.35 1.33 2.95; Cl6 1.94 -1.26 2.51; Ir(s) -0.59 -1.46 0.02; Ir(s) -1.88 0.94 0.32; Ir(s) 0.86 1.03 0.01; Ir(s) 2.22 -1.42 0.09"}}, "run_times": ["a search for a fragment's poses with the learned potential PET-MAD (102 atoms): 805 s on 16 vCPUs (AMD EPYC).", "a search for a step's saddles with the learned potential PET-MAD (102 atoms): 1,249 s on 16 vCPUs (AMD EPYC).", "rev-vdW-DF2 search for a saddle and its ends in our DFT code, with the learned potential PET-MAD choosing the steps, 2 runs (102 atoms): 389 to 4,065 s each on 16 vCPUs (AMD EPYC).", "rev-vdW-DF2 relaxation of a slab in our DFT code (96 atoms): 58 s on 16 vCPUs (AMD EPYC).", "rev-vdW-DF2 single point on a slab in our DFT code, with a search for lower electronic states, 3 runs (96 to 102 atoms): 30 to 667 s each on 16 vCPUs (AMD EPYC).", "r²SCAN+rVV10 single point on a slab in our DFT code, with a search for lower electronic states, 2 runs (96 to 102 atoms): 206 to 446 s each on 16 vCPUs (AMD EPYC).", "optB88-vdW single point on a slab in our DFT code, with a search for lower electronic states, 2 runs (96 to 102 atoms): 52 to 126 s each on 16 vCPUs (AMD EPYC).", "RPBE single point on a slab in our DFT code, with a search for lower electronic states, 2 runs (96 to 102 atoms): 39 to 108 s each on 16 vCPUs (AMD EPYC).", "searches for saddles and their ends with a learned potential, and not DFT (102 atoms): 14 s on one shared H100.", "rev-vdW-DF2 force constants of an adsorbate by finite differences in our DFT code (102 atoms): 1,465 s on 16 vCPUs (AMD EPYC)."]}